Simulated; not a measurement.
{"property": "capture of carriers at a defect's level", "host": "β-Ga₂O₃", "formula": "Ga2O3", "space_group": "C2/m", "defect": "In on a site of Ga next to an interstitial O", "symbol": "In_Ga–O_i", "level": "(+2/+1)", "lies_on": "site 2 of Ga's 2 kinds (6 O at a mean 2.00 Å in the crystal)", "series": ["Capture at the levels of In_Ga–O_i in β-Ga₂O₃", "Capture at the (+2/+1) level of In_Ga in β-Ga₂O₃, alone and with a neighbouring defect", "Capture at the (+2/+1) level of O_i in β-Ga₂O₃, alone and with a neighbouring defect"], "method": "Every value is calculated by DFT, and not measured, in our plane-wave PAW DFT code. Each is under its method's name: the screened hybrid HSE06; DD-r²SCAN, which is r²SCAN with a share of 1/ε∞ = 0.265 of unscreened exact exchange; the middle-range hybrid HISS; or plain r²SCAN, whose gap is too narrow. The cell has 170 sites, on r²SCAN's lattice, with one mean-value k-point and smooth cutoffs centred on 510 eV (HSE06 and HISS) and 540 eV (DD-r²SCAN and r²SCAN). Each charge's start came from a search of many sites, shapes and spins in r²SCAN and HSE06, on an earlier build. HSE06 relaxed those starts. To find two states that a downhill path joins, one charge's structure is then given the other charge and relaxed. Each method relaxed both states at those spins, and followed each along the line through the minima, with closed shells kept unpolarised. Lower electronic states were searched for at both minima's structures, and not at the other points. The points take a looser SCF tolerance than the default, which moved a test's energy by under 0.2 meV. Where the carrier leaves its orbital on the defect, the difference of the two curves is extended as a straight line. Levels have Kumagai and Oba's correction (Phys. Rev. B 89, 195205), and count from that method's own band edges. The ions beyond the cell are added, as a second vibration that a point charge displaces, to the relaxation energies, Huang–Rhys factors, light, barriers and cross-sections. Cross-sections follow Alkauskas, Yan and Van de Walle (Phys. Rev. B 90, 075202), on each method's anharmonic curves. All take HSE06's electron–phonon coupling with the bands within 26 meV of the edge, uncorrected for the cell's charge, and a point charge's Sommerfeld factor at HSE06's harmonic mean mass. That analysis is by our own code. There is no spin–orbit coupling, dispersion term, vibrational entropy or narrowing of the gap by vibrations.", "lab_check": {"result": "This kind missed most of the marks that were set before it was compared with measurements. Only its levels passed. The figures are HSE06's, mostly for Si, Ge and GaN, and no gate oxide or silicon nitride was checked.", "levels": "Passed in HSE06 and DD-r²SCAN, and missed in the other two. 55 of 57 were found, and missed by 0.13 eV on average (10% of the gap), and by up to 0.67. DD-r²SCAN's missed by 0.13, HISS's by 0.18 and r²SCAN's by 0.28. Differences within a host missed by 0.14 eV, which is 90% of their mean size, though those over 0.2 eV had the right sign in 93% of pairs. The only three in oxides (Ga₂O₃ and ZnO) were all about 0.4 eV too shallow (34 to 71% of their depth). HSE06's gaps of GaN and AlN are 8% too narrow, and the other hybrids' 5 to 16% too wide. Oxides' gaps may be further off.", "relaxation_energies": "Missed. 20 were too large by 0.17 eV on average (53% of the measured mean), as an offset and not a factor, and the other hybrids' were larger still. In GaN about 0.07 eV of that comes from how the measured ones are defined. Changes within a host were good to 28%, and those over 0.1 eV had the right sign in 96% of pairs. Ten phonon energies were 37% too low, largely as they leave out the ions beyond the cell.", "light": "Missed. All 16 energies were too low, by 0.45 eV on average (17%; DD-r²SCAN's missed by 12% and HISS's by 11%) and by up to 1.3 in ZnO, though changes over 0.2 eV within a host all had the right sign. Ten widths in GaN were within 11% on average, but their order was unreliable.", "cross_sections": "Missed badly. 30 of 44 got a value. The 16 that release under three times their relaxation energy were off by a median factor of 10, and by up to 10⁵. The other 14 were off by a median factor of about 6,000, and by up to 10¹⁰ or more, nearly all too low, as were all 7 at attractive centres.", "barriers": "Missed. The cross-sections' own had a value for only 11, which missed by 0.02 eV on average, or as much as their size. Of the 16 classical barriers on the curves, 8 were under 0.1 eV, and the rest were 0.12 to 2.3 eV. So a high barrier or a small cross-section here doesn't show that the real capture is slow."}, "known_error": "A random sample, of 69 levels of 25 defects, was repeated in HSE06 in a cell about twice as large, at one k-point. In gaps over 2 eV the levels moved by 0.3% of the gap on average, the relaxation energies by 1.5% of their mean and the barriers by 5% of theirs. In narrower gaps those were 1.3%, 7% and 27%, the last mostly in a few cases. Cross-sections typically moved under twofold, but at worst by over 10⁵ (in Ge). By the later, fuller set of those repeats, about one in nine distances between the minima, and one in seven Huang–Rhys factors, moved by 10% or more. Searching 26 crossings in all coordinates changed their barriers by about 20% of their mean, and lowered 5 by over 0.1 eV. In a small cell, VASP's HSE06 repeated 172 sums of the two relaxation energies to 0.3% of their mean in the wider gaps, and to 0.5% in the narrower. In one more it ended in another electronic state, and was 55% higher. A barrier that rests on an extended curve is rough. Searching 61 defects again, with three times the random moves, found a lower state at 7 of their 183 stable charges (4%).", "definitions": "Q is the mass-weighted distance along the straight line from the higher charge's minimum (x = 0) to the lower's (x = 1). A charge's relaxation energy is its energy at the other's structure above its own minimum. Its phonon energy is from the cell's curvature along Q about that minimum, and its Huang–Rhys factor counts the phonons in its relaxation. A barrier on the curves is the least classical energy at which the two states meet, with the carrier at its band's edge. Tunnelling or a crossing off the line can make a real activation energy far lower, and a repulsive centre's field adds to it. Marcus's is (released − λ)²/4λ, for the mean relaxation energy λ, where the two are within twofold. A capture is inverted if it releases more than the final charge's relaxation energy. Light's energies are vertical ones, between the level and that band's edge. They're given where they lie in the gap and both charges keep the carrier on the defect, and don't show that it glows. A width is at half height, for a Gaussian. It takes one vibration along the line for all those in the cell, and so is narrower than they would give wherever soft and stiff ones both take part. A cross-section is for direct capture by many phonons alone, into one final structure, and is the coefficient over √(3kT/m), with the density-of-states mass. It leaves out capture through excited or hydrogen-like states, other vibrations, Auger capture and light, so a real one can be far larger. The carrier is taken to be in its band, though many oxides trap holes by themselves. A host's atom between the sites, with an empty site beside it, has sometimes just swung aside by about 1 Å, with its bonds whole. A small v is a vacancy.", "notes_with_values_in_HSE06_unless_they_name_another_method": ["In this host HSE06 traps a hole with no defect, about 0.24 eV from its band's edge. So a defect binds one only by as much as its level is deeper than that.", "Some of these results are doubtful; see the notes after them."], "band_gap_eV": {"HSE06": 4.21, "DD-r²SCAN": 5.54, "HISS": 5.39, "r²SCAN": 3.02}, "level_above_valence_band_eV": {"HSE06": 0.72, "DD-r²SCAN": 1.21, "HISS": 1.29, "r²SCAN": -0.33}, "distance_between_the_minima_u½Å": {"HSE06": 5.15, "DD-r²SCAN": 5.28, "HISS": 5.46, "r²SCAN": 4.74}, "longest_move_of_an_atom_Å": {"HSE06": 0.7, "DD-r²SCAN": 0.71, "HISS": 0.75, "r²SCAN": 0.63}, "part_of_each_relaxation_energy_from_ions_beyond_the_cell_eV": 0.3, "states": [{"charge": 2, "net_spin_μB": 0, "structure_in_HSE06": "One O lies between the sites, with 2 O at 1.38 to 1.44 Å. One In lies on a 6-fold site of Ga, with 7 O at 2.04 to 2.58 Å. Those two atoms are 2.58 Å apart. Of the host's other atoms, these have drawn apart: Ga–O from 1.94 to 2.71 Å.", "relaxation_is_a_rough_one_from_an_extended_curve_in": "r²SCAN", "relaxation_energy_eV": {"HSE06": 1.72, "DD-r²SCAN": 2.01, "HISS": 2.35, "r²SCAN": 0.72}, "phonon_energy_meV": {"HSE06": 56, "DD-r²SCAN": 58, "HISS": 63, "r²SCAN": 44}, "Huang_Rhys_factor": {"HSE06": 29.0, "DD-r²SCAN": 33.0, "HISS": 36.0, "r²SCAN": 13.0}}, {"charge": 1, "net_spin_μB": 1, "structure_in_HSE06": "One O lies between the sites, with 1 O at 1.33 Å. One In lies on a 6-fold site of Ga, with 7 O at 2.07 to 2.55 Å. Those two atoms are 2.55 Å apart.", "relaxation_is_a_rough_one_from_an_extended_curve_in": "HSE06, DD-r²SCAN, HISS and r²SCAN", "relaxation_energy_eV": {"HSE06": 4.62, "DD-r²SCAN": 4.96, "HISS": 5.36, "r²SCAN": 3.92}, "phonon_energy_meV": {"HSE06": 43, "DD-r²SCAN": 44, "HISS": 45, "r²SCAN": 40}, "Huang_Rhys_factor": {"HSE06": 100.0, "DD-r²SCAN": 110.0, "HISS": 120.0, "r²SCAN": 94.0}}], "electron_capture": {"reaction": "In_Ga–O_i(+2) + e⁻ → In_Ga–O_i(+1)", "centre": "attractive", "energy_released_eV": {"HSE06": 3.48, "DD-r²SCAN": 4.33, "HISS": 4.11, "r²SCAN": 3.35}, "barrier_rests_on_an_extended_curve_in": "HSE06, DD-r²SCAN, HISS and r²SCAN", "barrier_on_the_curves_eV": {"HSE06": 0.09, "DD-r²SCAN": 0.03, "r²SCAN": 0.02}, "no_cross_section": "No usable electron–phonon coupling was obtained."}, "hole_capture": {"reaction": "In_Ga–O_i(+1) + h⁺ → In_Ga–O_i(+2)", "centre": "repulsive", "energy_released_eV": {"HSE06": 0.72, "DD-r²SCAN": 1.21, "HISS": 1.29, "r²SCAN": -0.33}, "no_cross_section": "No usable electron–phonon coupling was obtained."}, "agreement_between_methods": {"the_level_lies": {"in the gap's lower half": "HSE06, DD-r²SCAN and HISS", "outside the gap": "r²SCAN"}, "the_lower_barrier_on_the_curves_is": {"the electron's": "HSE06, DD-r²SCAN, HISS and r²SCAN"}, "the_electron's_capture_is": {"not inverted": "HSE06, DD-r²SCAN, HISS and r²SCAN"}, "the_hole's_capture_is": {"not inverted": "HSE06, DD-r²SCAN, HISS and r²SCAN"}, "range_of_λ_among_the_hybrids_as_percent_of_its_mean": 20}, "atoms_in_HSE06": {"orbital_that_takes_the_carrier": "By Löwdin's projections at x = 0.5 and one k-point, which can make like atoms differ, it has 40% on O1 (mostly p), 32% on O3 (mostly p) and 12% on O2 (mostly p), and 1% on the half of the atoms that is furthest from the defect.", "bonds_and_near_distances_that_change_most_Å_from_+2_to_+1": ["O3–O1 1.439 → 2.313", "Ga5–O3 2.705 → 1.892", "Ga4–O2 2.512 → 2.243", "O3–In1 2.315 → 2.109", "O2–Ga3 2.084 → 2.236", "O9–Ga5 1.896 → 2.015"], "columns": "atom | place at x = 0, in Å from the defect's middle | move to x = 1, in Å | moments at x = 0 and 1, in μB | Bader charges likewise", "nearest_atoms": ["O1 | 0.73 0.12 -1.06 | 0.20 -0.16 0.04 | 0.00 0.60 | -0.16 -0.29", "In1 | -0.73 -0.12 1.06 | 0.05 0.09 -0.09 | 0.00 0.00 | 2.03 2.04", "O2 | 2.10 0.26 -1.18 | 0.14 -0.29 -0.05 | 0.00 0.21 | -0.67 -0.61", "O3 | 0.07 1.31 -0.57 | -0.47 0.38 0.35 | 0.00 0.07 | -0.68 -1.29", "O4 | -2.70 -0.04 0.57 | -0.02 0.00 0.07 | 0.00 0.00 | -1.33 -1.33", "O5 | -0.42 -1.78 -0.18 | 0.02 0.02 -0.03 | 0.00 0.07 | -1.32 -1.29", "O6 | -0.81 -1.68 2.51 | 0.01 0.03 -0.04 | 0.00 0.00 | -1.34 -1.34", "O7 | 1.30 -0.02 1.76 | 0.03 -0.02 0.03 | 0.00 0.00 | -1.33 -1.33", "O8 | -0.82 1.59 2.38 | 0.02 -0.02 0.08 | 0.00 0.00 | -1.33 -1.34", "Ga1 | -0.87 1.48 -2.27 | 0.08 0.04 0.27 | 0.00 0.00 | 1.99 1.99", "Ga2 | -0.79 -1.62 -1.97 | 0.00 0.03 -0.03 | 0.00 0.00 | 2.00 1.99", "Ga3 | 2.53 1.63 -2.69 | 0.00 -0.02 -0.03 | 0.00 0.01 | 2.06 2.04", "Ga4 | 2.52 -1.68 -2.73 | 0.01 0.00 0.01 | 0.00 0.01 | 2.03 2.04", "Ga5 | -0.71 3.19 1.21 | 0.02 -0.10 -0.19 | 0.00 0.00 | 2.02 2.06", "O9 | -0.83 4.60 2.47 | 0.00 -0.05 -0.07 | 0.00 0.00 | -1.35 -1.34"]}, "curves_in_HSE06": {"columns": "x | Q in u½Å | the cell's energy in eV above its own minimum, of In_Ga–O_i(+2) | of In_Ga–O_i(+1). Brackets mark a point that the curve leaves out, as one charge's electrons are changing their state there or before it, and a dash one that wasn't obtained.", "points": ["-0.38 | -1.97 | 2.664 | (6.231)", "-0.30 | -1.57 | 1.450 | (5.018)", "-0.22 | -1.12 | 0.625 | (4.194)", "-0.16 | -0.83 | 0.307 | (3.875)", "0.00 | 0.00 | 0.000 | (3.555)", "0.17 | 0.86 | 0.179 | 2.867", "0.33 | 1.72 | 0.520 | 1.725", "0.50 | 2.58 | 0.840 | 0.966", "0.67 | 3.44 | 1.073 | 0.461", "0.83 | 4.29 | 1.238 | 0.132", "1.00 | 5.15 | 1.425 | 0.000", "1.18 | 6.08 | 1.832 | 0.219", "1.29 | 6.64 | 2.310 | 0.641", "1.40 | 7.23 | (3.148) | 1.449", "1.51 | 7.79 | (4.369) | 2.658"]}, "host_crystal": {"primitive_cell_Å": ["0.0000 3.0398 0.0000", "-1.3888 0.0000 5.6410", "6.1283 -1.5199 0.0022"], "supercell_matrix": [[-2, -2, -1], [-4, 1, 0], [1, -1, -2]], "nearest_image_Å": 12.6, "means_over_directions_in_r²SCAN": {"optical_permittivity": 3.78, "static_permittivity": 11.0, "mean_longitudinal_optical_phonon_meV": 80}, "masses_of_one_band_and_valley_in_HSE06": {"electron": {"density_of_states": 0.27, "harmonic_mean": 0.27}, "hole": {"density_of_states": 3.7, "harmonic_mean": 3.6}}}, "notes_on_the_results": {"notes_with_values_in_HSE06_unless_they_name_another_method": ["The search for starts, in HSE06 or r²SCAN, met a state a little under its own lowest In_Ga–O_i(+2), at this charge or another, in which the host had rearranged further or another defect had formed. That state wasn't taken as a start.", "At the other charge's structure In_Ga–O_i(+2) has a lower electronic state than the one whose values are given: by 0.39 eV in HSE06 (net spin 2 μB), 0.58 eV in DD-r²SCAN (net spin 2 μB) and 0.55 eV in HISS (net spin 2 μB).", "In the search for starts this pair at +1 lay above its separated parts at every Fermi level, so there it isn't bound, and would last only while they can't move.", "When the lowest In_Ga–O_i(+2) was given an electron, it relaxed to a state 0.24 eV above the lowest In_Ga–O_i(+1).", "In HSE06, DD-r²SCAN, HISS and r²SCAN an atom moves by over 0.6 Å, so one straight vibration describes the change only roughly.", "In r²SCAN the level lies outside the gap, so one of the two charges would give up its carrier to a band."]}, "run_times": ["HSE06 relaxation and search for lower electronic states in our DFT code, 4 runs (171 atoms): 23 to 44 s each on one H100.", "HSE06 in our DFT code: both charges' relaxations, the points of both curves, and the searches for lower electronic states (171 atoms): 278 s on one H100.", "HSE06 relaxation of the perfect supercell, and band edges in the primitive cell, in our DFT code (170 atoms): 19 s on one H200.", "DD-r²SCAN in our DFT code: both charges' relaxations, the points of both curves, and the searches for lower electronic states (171 atoms): 428 s on one H100.", "DD-r²SCAN relaxation of the perfect supercell, and band edges in the primitive cell, in our DFT code (170 atoms): 17 s on one H200.", "HISS in our DFT code: both charges' relaxations, the points of both curves, and the searches for lower electronic states (171 atoms): 522 s on one H100.", "HISS relaxation of the perfect supercell, and band edges in the primitive cell, in our DFT code (170 atoms): 51 s on one H200.", "r²SCAN in our DFT code: both charges' relaxations, the points of both curves, and the searches for lower electronic states (171 atoms): 1,298 s on 32 vCPUs (AMD EPYC 9755).", "r²SCAN relaxation of the perfect supercell, and band edges in the primitive cell, in our DFT code (170 atoms): 20 s on 32 vCPUs (AMD EPYC)."]}